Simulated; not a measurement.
{"formula": "NiFeCr4S8", "space_group": "F-43m", "property": "Bader charges", "method": {"name": "r²SCAN, with Bader's analysis of the density", "program": "our DFT code", "known_error": "In our tests on over 100 crystals, our DFT code's and VASP's mean charges of an element differed by 0.01 e in the median, and by about 0.3 e at most, in perchlorates, where our DFT code's match a calculation with all the electrons."}, "notes": ["Sites are numbered by element in the order of the structure's list, and are given only where an element's atoms differ by 0.05 e or more.", "A Bader charge is not an oxidation state: in a salt it's usually smaller, and in an alloy it also counts how the atoms share the space.", "Our own script averages the atoms' charges, and gives any maximum of the density on a bond between two like atoms of a non-metal or metalloid to those atoms.", "Electrons between the atoms, as in an electride, count as an atom's unless the density has a maximum there.", "The remaining notes are on the crystal's structure and ground state.", "r²SCAN can give a metal moments that are too large, or that the real one lacks, and can choose the wrong order."], "caution": "The crystal's structure or ground state is in some doubt; see the notes after the results.", "structure": {"cell": {"a": 9.885}, "sites": [["Ni", "4a", 0, 0, 0], ["Fe", "4c", 0.25, 0.25, 0.25], ["Cr", "16e", 0.6267, 0.6267, 0.6267], ["S", "16e", 0.3827, 0.3827, 0.3827], ["S", "16e", 0.8682, 0.8682, 0.8682]], "relaxed_in": "r²SCAN", "starting_structure": "a calculated one from the Materials Project"}, "values": {"mean_charges_e": {"Ni": 0.69, "Fe": 1.2, "Cr": 1.4, "S": -0.93}, "charges_of_unlike_sites_e": {"S1": -0.96, "S2": -0.9}, "mean_basin_volumes_Å3": {"Ni": 13.4, "Fe": 12.4, "Cr": 9.5, "S": 22.2}}, "ground_state": {"method": "r²SCAN", "program": "our DFT code", "energy_above_hull_meV_per_atom": 0, "magnetic_order": "ferrimagnetic"}, "notes_on_the_results": {"notes": ["The remaining notes are on the crystal's structure and ground state.", "A distortion to a lower symmetry strains the crystal by up to 2.0% and shifts atoms by up to 0.07 Å, which is averaged out in the structure that is given.", "The ground state's bands, in r²SCAN, touch or overlap only slightly, and that functional can close a real gap."]}, "run_times": {"this_property": ["Our DFT code, r²SCAN single point with Bader charges (14 atoms, 7×7×7 k-mesh, spin-polarised): 37 s on 16 vCPUs (AMD EPYC)."]}}